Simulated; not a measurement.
{"formula": "Sr2BiF2", "space_group": "I4/mmm", "property": "electric field gradients and quadrupole couplings", "method": {"name": "r²SCAN", "program": "dft", "known_error": "In our tests on 74 crystals, 83 quadrupole couplings of various elements lay typically 10% from the measured ones, and within 25% four times in five, though small ones can be far off."}, "notes": ["The gradients are for atoms at rest. Vzz is the tensor's principal value of largest size. A coupling is the size of eQVzz/h, for the isotope's tabulated quadrupole moment Q (Stone, IAEA, INDC(NDS)-0833, 2021, and for Bi arXiv:2503.19488). The gradients are calculated with harder PAW data than usual, which can change the gradients at elements other than Bi by about a tenth.", "Spin–orbit coupling is left out, which can move the gradients at and beside Bi. In our tests it moved some heavy elements' by next to nothing, and Bi's in Bi₂Se₃ by over half."], "caution": "Some of these results are doubtful; see the notes after them.", "values": {"sites": {"Sr": {"Vzz_1e21_V_per_m2": -0.44, "asymmetry": 0.0, "isotope": "87Sr", "quadrupole_coupling_size_MHz": 3.27, "highest_NQR_line_MHz": 0.545}, "Bi": {"Vzz_1e21_V_per_m2": -75.7, "asymmetry": 0.0, "Vzz_axis": "along c", "isotope": "209Bi", "quadrupole_coupling_size_MHz": 773, "highest_NQR_line_MHz": 129}, "F": {"Vzz_1e21_V_per_m2": 0.87, "asymmetry": 0.0}}}, "structure": {"cell": {"a": 4.068, "c": 14.386}, "sites": [["Sr", "4e", 0, 0, 0.3477], ["Bi", "2a", 0, 0, 0], ["F", "4d", 0, 0.5, 0.25]], "relaxed_in": "r²SCAN", "starting_structure": "a guess, made by putting other elements into another crystal's structure, and relaxing or resizing it with learned potentials"}, "ground_state": {"method": "r²SCAN", "program": "dft", "energy_above_hull_meV_per_atom": 0, "magnetic_order": "none"}, "notes_on_the_results": {"notes": ["By Löwdin's projections, Bi's p orbital along the axis of Vzz holds 1.45 electrons, and the two across it 1.14 each on average. These counts move charge from anions to cations, so they compare only between sites with like neighbours, and to about 0.03 electron. In our tests such counts followed large changes of a gradient, but not always those of about 10%.", "At Sr and F, a coarser mesh of k-points may change the gradient by up to a quarter, or by 0.04 × 10²¹ V/m² where it is small."]}, "run_times": {"this_property": ["r²SCAN single point with electric field gradients, 2 runs (5 atoms, 800 eV cutoff): 34 s (1,728 k-points) and 63 s (3,200 k-points) on 4 vCPUs (AMD EPYC).", "r²SCAN single point (5 atoms, 800 k-points): 10 s on 4 vCPUs (AMD EPYC).", "Together these used 7.1 vCPU-minutes."]}}